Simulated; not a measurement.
{"formula": "Ba2La2Co4O11", "space_group": "P2/m", "property": "lattice thermal conductivity", "of": {"temperature_K": 300}, "method": {"name": "harmonic phonons by finite displacements in r²SCAN+U", "program": "Our DFT code for the forces and phonopy 4.13 for the interpolation, with our own scripts for the force constants and sums", "known_error": "In our tests of r²SCAN, 11 of 136 crystals with a measured structure had an imaginary mode, and in 7 crystals whose lowest mode was at 20i to 73i cm⁻¹, VASP's lay within 9 cm⁻¹ of it."}, "notes": ["Those differ slightly, which adds to the error of any difference between the runs, and can by itself fail a check.", "Its magnetic state has less symmetry than its space group, as has any distortion that comes with it, which can split modes, and where it makes two kinds of one named point, the softer is listed.", "The electrons are smeared by 0.15 eV, which weakens any anomaly that comes from the Fermi surface.", "r²SCAN can invent an imaginary mode in a magnetic metal: in our test it gave a stable ferromagnet (hcp Co) a large one, in two programs.", "The k-points can move a metal's low modes far: in our tests a denser mesh raised one by half in one metal, and made a large imaginary one real in another.", "Wavevectors q are in the reciprocal axes of the conventional cell.", "The remaining notes are on the crystal's structure and ground state.", "r²SCAN+U can choose the wrong magnetic order, or give one to a crystal that really has none.", "With a U, an order of the d orbitals can distort a crystal far more than it really does."], "caution": "Some of these results are doubtful; see the notes after them.", "structure": {"cell": {"a": 7.723, "b": 3.963, "c": 7.918, "beta": 90.12}, "sites": [["Ba", "2m", 0.0001, 0, 0.752], ["La", "2m", 0.4985, 0, 0.7671], ["Co", "2n", 0.25, 0.5, 0.4992], ["Co", "2n", 0.2506, 0.5, 0.0008], ["O", "1b", 0, 0.5, 0], ["O", "1e", 0.5, 0.5, 0], ["O", "1f", 0, 0.5, 0.5], ["O", "2m", 0.2653, 0, 0.9997], ["O", "2m", 0.2978, 0, 0.5008], ["O", "2n", 0.2893, 0.5, 0.7265], ["O", "2n", 0.2938, 0.5, 0.2742]], "relaxed_in": "r²SCAN+U (U = 2.3 eV on Co)", "starting_structure": "a calculated one from the Open Quantum Materials Database"}, "values": {"conductivity_W_per_m_K": null}, "ground_state": {"method": "r²SCAN+U", "program": "our DFT code", "energy_above_hull_meV_per_atom": 18, "magnetic_order": "antiferromagnetic"}, "notes_on_the_results": {"notes": ["No conductivity was calculated, since the Boltzmann equation needs every phonon to be real.", "The imaginary modes weren't calculated again with more k-points, although too few can make one where the bands are steep.", "There are imaginary modes at 4 of the 8 wavevectors that were calculated. The lowest calculated mode is 390i cm⁻¹ at q = (0, 1/2, 1/2). It has 90% of its kinetic energy on O. O moves furthest. So the crystal, as calculated, would distort at 0 K. But the noise in the force constants is put at 0.52 eV/Å², far above the usual. With a Hubbard U that can mean that the slightest shifts rearrange the electrons, so that the forces aren't proportional to them. The size of that frequency then means little.", "With a Hubbard U, so large an imaginary mode, beside unusually noisy force constants, may mean that the electrons' calculated state is itself unstable, or nearly so, to an order of charges or orbitals that its cell or symmetry leaves out. It then doesn't show that the real crystal distorts. So none of its frequencies counts as a value.", "Its d or f orbitals are ordered, and how its modes split depends on which of their states the search found.", "The remaining notes are on the crystal's structure and ground state.", "The crystal's structure is within 0.1 Å of space group Pmmm.", "The crystal's relaxation began in space group Pmmm with 19 atoms in the primitive cell, and didn't keep that symmetry.", "The crystal comes out as a metal with its U, which suits insulators: a U favours moments, and an order of charges or orbitals that would open a gap can be missed."]}, "run_times": {"this_property": ["Our DFT code, r²SCAN+U single point, 251 runs (spin-polarised): from 3.5 min (38 atoms, 96 k-points) to 90 min (76 atoms, 48 k-points) on 16 vCPUs, summing to 91 h.", "Our DFT code, r²SCAN+U single point, with its SCF unconverged, 25 runs (76 atoms, 48 k-points, spin-polarised): 2.0 to 4.9 h each on 16 vCPUs (AMD EPYC), summing to 81 h.", "Our DFT code, r²SCAN+U single point, 11 runs (76 atoms, 48 k-points, spin-polarised): 2.0 to 5.1 h each on 32 vCPUs, summing to 42 h.", "Our DFT code, r²SCAN+U single point, 3 runs (76 atoms, 48 k-points, spin-polarised): 4.2 to 4.7 h each on 16 vCPUs (AMD EPYC), summing to 13 h.", "phonopy, phonon spectrum and thermal properties from given force constants (19 atoms): 3 s on 4 vCPUs (AMD EPYC).", "phonopy, phonon density of states from given force constants (19 atoms): 3 s on 4 vCPUs (AMD EPYC).", "Together these used 4296 vCPU-hours."]}}